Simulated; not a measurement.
{"formula": "Na2BaCeF8", "space_group": "I-4m2", "property": "effective masses", "method": {"name": "r²SCAN without spin–orbit coupling or phonons, as the bare bands' conductivity masses, averaged over each edge's carriers at 300 K", "program": "The DFT code and BoltzTraP2 26.3.1"}, "notes": ["A carrier's mass is the harmonic mean over directions.", "The distance to the next band is the least at one k-point, among the states within 0.1 eV of the edge.", "Values are capped at 50 mₑ. A heavier mass is only rough, and the interpolation's noise can make it far too light.", "Coordinates of k are in the reciprocal axes of the conventional cell.", "The remaining notes are on the crystal's structure and ground state.", "The gap of a halide in r²SCAN is typically 25 to 35% too narrow, by our tests."], "caution": "Some of these results are doubtful; see the notes after them.", "structure": {"cell": {"a": 5.651, "c": 11.584}, "sites": [["Na", "2a", 0, 0, 0], ["Na", "2c", 0, 0.5, 0.25], ["Ba", "2b", 0, 0, 0.5], ["Ce", "2d", 0, 0.5, 0.75], ["F", "16j", 0.227, 0.2594, 0.8631]], "relaxed_in": "r²SCAN", "starting_structure": "a calculated one from the Alexandria database"}, "values": {"electron_mass_mₑ": "over 50", "electron_masses_by_direction_mₑ": {"in the ab plane": "over 50", "along c": "over 50"}, "electron_density_of_states_mass_mₑ": "over 50", "conduction_bottom_at": "zone-boundary point k = (0, 0, 1)", "distance_to_the_next_conduction_band_eV": 0.0, "hole_mass_mₑ": 5.9, "hole_masses_by_direction_mₑ": {"in the ab plane": 4.7, "along c": 12}, "hole_density_of_states_mass_mₑ": 8.4, "effective_density_of_valence_states_at_300_K_per_cm3": 6.1e+20, "valence_top_at": "Γ", "distance_to_the_next_valence_band_eV": 0.02}, "ground_state": {"method": "r²SCAN", "program": "dft", "energy_above_hull_meV_per_atom": 28, "magnetic_order": "none"}, "notes_on_the_results": {"notes": ["Electrons, whose edge lies at the zone-boundary point k = (0, 0, 1): 150 mₑ in the ab plane and 730 along c, with a harmonic mean of 200. Their density-of-states mass, with all bands and valleys, is 69 mₑ. At the edge's own wavevector, the next band lies 0.04 eV higher. Among the states within 0.1 eV of the edge, that vertical distance falls to zero.", "The conduction band may be cerium's 4f, which r²SCAN misplaces."], "on_the_method": {"known_error": "We have no test on bands as narrow as its electrons' and holes', whose masses depend strongly on the functional, and whose real carriers often hop as small polarons."}}, "run_times": {"this_property": ["r²SCAN single point with band energies (12 atoms, 75 k-points, bands at 38 k-points): 19 s on 4 vCPUs (Intel Xeon).", "r²SCAN single point with band energies, 3 runs (12 atoms, 75 k-points): from 17 s to 33 s (both of those: bands at 320 k-points) on 16 vCPUs, summing to 72 s.", "BoltzTraP2, band interpolation and Boltzmann transport (12 atoms, 14 bands, 202 irreducible k-points): 5 s on 4 vCPUs (AMD EPYC).", "Together these used 21 vCPU-minutes."]}}